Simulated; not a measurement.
{"formula": "Bi4Se3S3", "space_group": "Pmc2_1", "property": "point defect", "of": {"defect": "Pm on Bi's site", "site": ["Bi", "2b", 0.5, 0.4215, 0.9702]}, "method": {"name": "HSE06 supercell at one k-point, with the atoms held where r²SCAN+rVV10 left them after a search in PBEsol, and corrected for its size, with the 4f electrons of Pm held in the core, as many as Pm³⁺ has", "program": "VASP 6.6.1, with our DFT code for the band gap and the permittivities, and pydefect 0.10.1 for the correction", "known_error": "This sort of defect wasn't checked systematically, but donors' levels deeper than 0.1 eV were 0.3 eV from measured ones on average, and anion vacancies' 0.5 eV; any level at which the 4f shell of Pm gains or loses an electron is missing, and so is any charge that needs one."}, "notes": ["Charges from +2 to −2 were calculated, in a supercell of 60 atoms whose images lie 11.3 Å apart. There, at one mean-value k-point, away from Γ, VASP relaxed 19 defect structures with PBEsol, and then, with r²SCAN+rVV10, the best at each charge that the defect held. A relaxation stops, often at its first step in the second functional, once it is predicted to gain under 4 meV more in the first or 8 meV in the second, and that gain is counted. One that runs out of steps may have up to 50 meV left. The size correction (after Kumagai and Oba) uses a static permittivity of 20 to 107 by axis. Of three sites it is on the one that is lowest at a charge of 0, by 0.00 and 0.25 eV in PBEsol. Its other charges were started only there, and on another site its levels may differ. Of the four sites that Bi has, only three were calculated.", "The 4f electrons of Pm are held in the core, so any band edge, level or trapping that they would bring is left out.", "An electron that might trap itself beside it wasn't sought. This Pm has no valence electron left to give once the defect's charge is 0, so at +2 the further holes are on the host's atoms. Only the nearest neighbours are listed, so longer bonds may be left out.", "The remaining notes are on the crystal's structure and ground state.", "Without spin–orbit coupling, the gap in r²SCAN+rVV10 of a compound of Pb, Bi or Po can be far wider than the real one, as it is in PbTe and Bi₂Te₃.", "With spin–orbit coupling a gap in r²SCAN+rVV10 is usually too narrow, so it needn't be nearer the real one than the gap without."], "caution": "Some of these results are doubtful; see the notes after them.", "structure": {"cell": {"a": 4.062, "b": 11.312, "c": 11.572}, "sites": [["Bi", "2a", 0, 0.0877, 0], ["Bi", "2a", 0, 0.2911, 0.3265], ["Bi", "2b", 0.5, 0.2114, 0.6505], ["Bi", "2b", 0.5, 0.4215, 0.9702], ["Se", "2a", 0, 0.0469, 0.7099], ["Se", "2a", 0, 0.3846, 0.5433], ["Se", "2b", 0.5, 0.1177, 0.4337], ["S", "2a", 0, 0.3075, 0.8651], ["S", "2b", 0.5, 0.1991, 0.1063], ["S", "2b", 0.5, 0.4456, 0.2738]], "relaxed_in": "r²SCAN+rVV10", "starting_structure": "a calculated one from the Materials Project"}, "values": {"host_band_gap_eV": 1.68, "stable_charges": null, "transition_levels": [{"charges": "+2/0", "above_valence_band_eV": null, "below_conduction_band_eV": null}]}, "ground_state": {"method": "r²SCAN+rVV10", "program": "our DFT code", "energy_above_hull_meV_per_atom": 11, "magnetic_order": "none"}, "notes_on_the_results": {"notes": ["VASP then ran HSE06 on two of the defect's structures and on the perfect cell, with the atoms held. Those are the states that were stable in r²SCAN or might become so, and the hybrid hasn't tested any other charge. The valence-band top is the perfect cell's highest level, moved by r²SCAN's step from its k-point to the true top, and the gap of 1.7 eV is HSE06's by our DFT code. These values leave out spin–orbit coupling, which narrows the ground state's gap by 0.51 eV.", "As the Fermi level rises through the gap, the defect's charge seems to go from +2 to 0. (+2/0) isn't settled: at a charge of +1, its electron might trap itself in so polar a crystal, and no distortion that would trap it was calculated. Whatever that state's energy, the charges +2 and 0 cross 0.03 eV above the valence-band top and 1.65 eV below the conduction-band bottom. The charge of 0 may not be stable at all, since the state at a charge of +1 may lie lower. No negative state was found to be stable in the gap.", "Counting from the valence-band top, the study from r²SCAN+rVV10's energies, in the same gap, has no level in the gap.", "At a charge of 0, it has 5 S at 2.80 to 3.08 Å and 2 Se at 3.01 Å, where Bi had 4 S at 2.70 to 2.97 Å and 2 Se at 3.11 Å, and lies 0.3 Å off the site. At a charge of +2, it has 5 S at 2.79 to 2.98 Å and 2 Se at 2.93 Å, where Bi had 4 S at 2.70 to 2.97 Å and 2 Se at 3.11 Å, and lies 0.7 Å off the site, and one S atom has moved 1.8 Å off its site, and two S have formed a bond of 2.09 Å."]}, "run_times": {"this_property": ["Our DFT code, r²SCAN single point, 2 runs (20 atoms): 25 s (20 k-points) and 49 s (84 k-points) on 4 vCPUs (AMD EPYC).", "Our DFT code, r²SCAN single point with band energies, 2 runs (20 atoms, 20 k-points): 19 s (bands at 18 k-points) and 28 s (bands at 59 k-points) on 16 vCPUs (AMD EPYC).", "Our DFT code, r²SCAN single point with band energies, 2 runs (20 atoms): 31 s (20 k-points, bands at 7 k-points) and 41 s (63 k-points, bands at 4 k-points) on 4 vCPUs (AMD EPYC).", "Our DFT code, HSE06 single point with band energies (20 atoms, 32 k-points, bands at 3 k-points): 3.5 min on 32 vCPUs (AMD EPYC).", "Our DFT code, r²SCAN DFPT Γ-point phonons, permittivity and Born charges with their ground state (20 atoms, 40 k-points, further k-points of its own for the field's response): 5.7 min on 16 vCPUs (AMD EPYC).", "pydefect, finite-size charge corrections, 15 runs: 2 to 5 s each on 4 vCPUs, summing to 44 s.", "Its runs, timed or not, include those on the perfect crystal, and the semilocal search for the defect's structures."]}}